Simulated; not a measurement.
{"formula": "KCuNiF6", "space_group": "Ima2", "property": "relaxed structure and formation energy", "method": {"name": "r²SCAN+U (U = 2.4 eV on Ni)", "program": "dft", "known_error": "On oxides and halides with a U in our tests, it missed measured formation enthalpies by 0.03 eV per atom and volumes by 1% on average. Its competing phases and elements may have used any of our builds. Put on one zero, their energies agreed within 0.13 meV per atom in nine of ten, but about one magnetic run in fifty ended in another state."}, "notes": ["A learned potential took the relaxation's first steps, and DFT finished it. No distortion of lower symmetry was looked for, except any that an order of spins or orbitals brings, so the crystal may be unstable against one.", "The hull is built from a list of measured and predicted phases of these elements, in the same method. Most of those were relaxed by a learned potential and then loosely by DFT, which in a few left the potential's cell as it was.", "The energies of the metals with a U, and of O₂, F₂ and Cl₂, each have a shift that is fitted to measured formation enthalpies.", "In our tests on fluorides of Cr and Co, the method favoured the metal's higher valence by about 0.2 eV per metal atom, which bears on the energy above the hull.", "A label such as F1 counts that element's sites, in the structure's order.", "The formation energy is relative to bcc K, fcc Cu, Ni's fitted energy and F₂'s fitted energy.", "Our list of phases has no other structure of this formula, so none was compared.", "A non-collinear magnetic order, of which none was calculated, may be lower.", "Its gap is called direct or indirect in the zone of the magnetic cell, which is twice as large as the crystal's primitive cell and folds its bands.", "r²SCAN+U can choose the wrong magnetic order, or give one to a crystal that really has none."], "caution": "Some of these results are doubtful; see the notes after them.", "structure": {"cell": {"a": 7.151, "b": 10.053, "c": 7.195}, "sites": [["K", "4b", 0.25, 0.1473, 0], ["Cu", "4b", 0.25, 0.7494, 0.3365], ["Ni", "4a", 0, 0, 0.5846], ["F", "4b", 0.25, 0.0837, 0.5932], ["F", "4b", 0.25, 0.6904, 0.5881], ["F", "8c", 0.0598, 0.6279, 0.8871], ["F", "8c", 0.0609, 0.6223, 0.295]], "relaxed_in": "r²SCAN+U (U = 2.4 eV on Ni)", "before_relaxation": {"source": "a calculated one from the Alexandria database", "space_group": "Imma", "cell": {"a": 7.107, "b": 7.33, "c": 10.127}, "sites": [["K", "4e", 0, 0.25, 0.6142], ["Cu", "4a", 0, 0, 0], ["Ni", "4c", 0.25, 0.25, 0.25], ["F", "4e", 0, 0.25, 0.3331], ["F", "4e", 0, 0.25, 0.9334], ["F", "16j", 0.1964, 0.0427, 0.1251]]}}, "values": {"formation_energy_eV_per_atom": -2.241, "energy_above_hull_meV_per_atom": 5, "band_gap_eV": 0.69, "gap_is_direct": false, "least_direct_gap_eV": 0.7, "density_g_per_cm3": 3.54, "volume_Å3_per_atom": 14.37, "magnetic_order": "antiferromagnetic", "kind_of_order_is_decided_in_this_method": true, "net_moment_μB_per_formula_unit": 0.0, "dimensions_of_bonding": 3, "is_polar": true, "nearest_neighbours_Å": {"Cu–F": 1.87, "Ni–F": 1.96, "K–F": 2.68}, "neighbours": {"K": "9 F at 2.68 to 3.45 Å [4 more F at 3.56 to 3.66 Å]", "Cu": "6 F at 1.87 to 1.91 Å [CuF₆ octahedron, angles 87 to 94°]", "Ni": "6 F (2 at 1.96, 2 at 1.98 and 2 at 2.00 Å) [NiF₆ octahedron, angles 82 to 96°]", "F1": "2 Ni at 1.98 Å (129° apart) and 2 K at 2.79 and 3.00 Å", "F2": "2 Cu at 1.89 and 1.91 Å (143° apart) and 1 K at 3.45 Å", "F3": "1 Cu at 1.87 Å, 1 Ni at 1.96 Å (Cu–F–Ni 137°) and 1 K at 3.27 Å", "F4": "1 Cu at 1.88 Å, 1 Ni at 2.00 Å (Cu–F–Ni 134°) and 2 K at 2.68 and 3.37 Å"}, "shortest_distances_of_other_pairs_Å": {"Cu–Ni": 3.57, "Ni–Ni": 3.58, "Cu–Cu": 3.6, "K–Ni": 3.78, "K–Cu": 3.9}, "lowest_mixture_of_other_formulas": [{"formula": "KCuF4", "space_group": "Cmcm", "share_of_atoms": 0.667, "formation_energy_eV_per_atom": -2.215, "structure_is_from": "our own calculations"}, {"formula": "NiF2", "space_group": "P4_2/mnm", "share_of_atoms": 0.333, "formation_energy_eV_per_atom": -2.309, "structure_is_from": "the Materials Project"}], "energy_above_that_mixture_meV_per_atom": 5}, "notes_on_the_results": {"notes": ["The crystal's relaxation began in space group Imma with 18 atoms in the primitive cell, and didn't keep that symmetry.", "Through its 6 F, Cu shares corners with 2 Cu (Cu–F–Cu 143°) and 4 Ni. Through its 6 F, Ni shares corners with 4 Cu and 2 Ni (Ni–F–Ni 129°). That count leaves out K.", "Occupations of the d shells' natural orbitals, out of 1 for each spin, with U = 2.4 eV on Ni: Ni, majority 1.00 × 3, 0.98, 0.97 and minority 1.00 × 2, 0.99, 0.12, 0.11.", "The crystal has moments on Cu, which has no U, and in our tests on such compounds the gap in r²SCAN+U was typically a third of HSE06's."]}, "run_times": {"relaxation_and_ground_state": ["The learned potential PET-OMat, first guess at the structure, which DFT may not use (18 atoms): 7 s on 4 vCPUs (AMD EPYC).", "r²SCAN+U single point, 3 runs (18 atoms): from 18 s (5×5×5 k-mesh, light settings) to 43 s (48 k-points, spin-polarised) on 4 vCPUs (Intel Xeon), summing to 1.7 min.", "r²SCAN+U single point, 21 runs (spin-polarised): from 5 s (18 atoms, 5×5×5 k-mesh, light settings) to 4.7 min (36 atoms, 200 k-points) on 16 vCPUs, summing to 16 min.", "r²SCAN+U search for the lowest filling of the orbitals, 2 runs (spin-polarised, light settings): 60 s (18 atoms, 2×2×2 k-mesh) and 2.5 min (36 atoms, 4 k-points) on 4 vCPUs (Intel Xeon).", "r²SCAN+U relaxation, 4 runs (spin-polarised): from 12 s (18 atoms, 144 k-points, 6 steps) to 2.5 min (36 atoms, 72 k-points, 5 steps) on 16 vCPUs, summing to 3.8 min.", "r²SCAN+U single point with band energies, 3 runs (36 atoms, 192 k-points, spin-polarised): from 47 s (bands at 25 k-points) to 4.4 min (bands at 70 k-points) on 16 vCPUs, summing to 7.6 min.", "Together these used 7.5 vCPU-hours."]}}